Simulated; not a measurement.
{"formula": "Ca4Al2(CO3)(OH)12·5H2O", "space_group": "P1", "property": "Raman spectrum", "method": {"name": "harmonic modes at Γ, from force constants by displacements in r²SCAN+rVV10, and Born charges and Raman tensors by perturbation theory in r²SCAN, with Placzek's formula for a powder's areas at 532 nm and 300 K, off resonance", "program": "The DFT code, with our own scripts for the modes, their symmetries and their areas", "known_error": "In our tests on 40 insulators, half of 110 measured Raman lines were met within 1.4%, and nine in ten within 7%; the line of largest area was the one that is measured strongest in 8 of 10 crystals (whose spectra we took from memory), and no efficiency was set against a measured one."}, "notes": ["Strongest means of largest area. Widths aren't calculated, and a narrow line may stand taller.", "Only a few kinds of bond are examined in naming a mode's motion, so it may also stretch others.", "Polar modes are given at their transverse frequencies, with only the Raman area that is scattered within about 15 cm⁻¹ of those. Their longitudinal and oblique waves scatter at other frequencies, and are left out of the lines, the total and the shares.", "Stability away from Γ wasn't calculated.", "The remaining notes are on the crystal's structure and ground state.", "The gap in r²SCAN+rVV10 is typically 20 to 30% too narrow, by our tests."], "caution": "Some of these results are doubtful; see the notes after them.", "structure": {"cell": {"a": 5.716, "b": 8.35, "c": 9.65, "alpha": 65.93, "beta": 82.24, "gamma": 81.07}, "sites": [["Ca", "1a", 0, 0, 0], ["Ca", "1a", 0.0386, 0.239, 0.611], ["Ca", "1a", 0.5039, 0.5049, 0.4966], ["Ca", "1a", 0.5454, 0.7385, 0.1036], ["Al", "1a", 0.0262, 0.6182, 0.3017], ["Al", "1a", 0.5173, 0.1233, 0.8056], ["H", "1a", -0.0051, 0.5984, 0.8359], ["H", "1a", 0.0025, 0.6216, 0.5596], ["H", "1a", 0.0545, 0.6339, 0.0329], ["H", "1a", 0.0825, 0.2534, 0.121], ["H", "1a", 0.1911, 0.3427, 0.8411], ["H", "1a", 0.2098, 0.878, 0.2984], ["H", "1a", 0.2428, 0.1244, 0.3372], ["H", "1a", 0.2581, 0.6175, 0.7777], ["H", "1a", 0.312, 0.8334, 0.5721], ["H", "1a", 0.3459, 0.3963, 0.2669], ["H", "1a", 0.361, 0.8599, 0.8031], ["H", "1a", 0.4692, 0.4863, 0.9784], ["H", "1a", 0.5092, 0.1275, 0.2949], ["H", "1a", 0.5431, 0.1322, 0.5371], ["H", "1a", 0.4864, 0.1034, 0.0769], ["H", "1a", 0.5804, 0.7617, 0.6176], ["H", "1a", 0.6811, 0.3903, 0.8], ["H", "1a", 0.7212, 0.4089, 0.0355], ["H", "1a", 0.7095, 0.8374, 0.3437], ["H", "1a", 0.8377, 0.9098, 0.7586], ["H", "1a", 0.849, 0.3566, 0.308], ["H", "1a", 0.8803, 0.147, 0.2315], ["C", "1a", 0.9028, 0.945, 0.5038], ["O", "1a", 0.0891, 0.5498, 0.508], ["O", "1a", 0.1004, 0.006, 0.4983], ["O", "1a", 0.1538, 0.5522, 0.8683], ["O", "1a", 0.1774, 0.8315, 0.2277], ["O", "1a", 0.2075, 0.2311, 0.83], ["O", "1a", 0.3368, 0.5085, 0.2762], ["O", "1a", 0.3587, 0.1808, 0.2499], ["O", "1a", 0.3689, 0.9094, 0.8763], ["O", "1a", 0.4209, 0.7248, 0.6188], ["O", "1a", 0.4538, 0.1919, 0.5977], ["O", "1a", 0.5838, 0.053, 0.0117], ["O", "1a", 0.6257, 0.5186, 0.9755], ["O", "1a", 0.6662, 0.3372, 0.7303], ["O", "1a", 0.7158, 0.733, 0.3225], ["O", "1a", 0.7636, 0.0273, 0.3957], ["O", "1a", 0.8265, 0.0106, 0.7854], ["O", "1a", 0.8462, 0.8053, 0.6168], ["O", "1a", 0.8751, 0.4059, 0.378], ["O", "1a", 0.9253, 0.2227, 0.1223], ["O", "1a", 0.9588, 0.687, 0.0968]], "relaxed_in": "r²SCAN+rVV10", "starting_structure": "a measured one from the Crystallography Open Database"}, "values": {"lines_allowed_by_symmetry": 144, "strongest_line_cm-1": 3171, "strongest_line_percent_of_area": 7, "strongest_line_efficiency_1e-9_per_cm_per_sr": 18, "total_efficiency_1e-9_per_cm_per_sr": 240, "lines": [{"frequency_cm-1": 72, "symmetry": "A", "area_percent_of_strongest": 9, "kinetic_energy_and_motion": "O 68%"}, {"frequency_cm-1": 93, "symmetry": "A", "area_percent_of_strongest": 6, "kinetic_energy_and_motion": "O 61%, Ca 27%"}, {"frequency_cm-1": 95, "symmetry": "A", "area_percent_of_strongest": 2, "kinetic_energy_and_motion": "O 67%, Ca 19%"}, {"frequency_cm-1": 102, "symmetry": "A", "area_percent_of_strongest": "<1", "kinetic_energy_and_motion": "O 70%, Ca 17%"}, {"frequency_cm-1": 110, "symmetry": "A", "area_percent_of_strongest": 7, "kinetic_energy_and_motion": "O 76%; shifts H₂O groups"}, {"frequency_cm-1": 120, "symmetry": "A", "area_percent_of_strongest": 7, "kinetic_energy_and_motion": "O 75%"}, {"frequency_cm-1": 131, "symmetry": "A", "area_percent_of_strongest": 5, "kinetic_energy_and_motion": "O 79%"}, {"frequency_cm-1": 136, "symmetry": "A", "area_percent_of_strongest": 8, "kinetic_energy_and_motion": "O 79%"}, {"frequency_cm-1": 145, "symmetry": "A", "area_percent_of_strongest": 18, "kinetic_energy_and_motion": "O 67%, Ca 25%"}, {"frequency_cm-1": 149, "symmetry": "A", "area_percent_of_strongest": 21, "kinetic_energy_and_motion": "O 85%"}, {"frequency_cm-1": 154, "symmetry": "A", "area_percent_of_strongest": 2, "kinetic_energy_and_motion": "O 66%, Ca 28%"}, {"frequency_cm-1": 158, "symmetry": "A", "area_percent_of_strongest": 2, "kinetic_energy_and_motion": "O 69%, Ca 20%"}, {"frequency_cm-1": 160, "symmetry": "A", "area_percent_of_strongest": 5, "kinetic_energy_and_motion": "O 79%; shifts H₂O groups"}, {"frequency_cm-1": 164, "symmetry": "A", "area_percent_of_strongest": 5, "kinetic_energy_and_motion": "Ca 55%, O 37%"}, {"frequency_cm-1": 171, "symmetry": "A", "area_percent_of_strongest": 9, "kinetic_energy_and_motion": "O 76%, Ca 17%"}, {"frequency_cm-1": 176, "symmetry": "A", "area_percent_of_strongest": "<1", "kinetic_energy_and_motion": "O 73%, Ca 18%; shifts H₂O groups"}, {"frequency_cm-1": 180, "symmetry": "A", "area_percent_of_strongest": "<1", "kinetic_energy_and_motion": "O 48%, Ca 39%"}, {"frequency_cm-1": 186, "symmetry": "A", "area_percent_of_strongest": 5, "kinetic_energy_and_motion": "O 65%, Al 15%"}, {"frequency_cm-1": 188, "symmetry": "A", "area_percent_of_strongest": 19, "kinetic_energy_and_motion": "O 78%"}, {"frequency_cm-1": 193, "symmetry": "A", "area_percent_of_strongest": 5, "kinetic_energy_and_motion": "O 62%, Ca 30%"}, {"frequency_cm-1": 198, "symmetry": "A", "area_percent_of_strongest": 4, "kinetic_energy_and_motion": "O 52%, Ca 41%"}, {"frequency_cm-1": 203, "symmetry": "A", "area_percent_of_strongest": 1, "kinetic_energy_and_motion": "O 62%, Ca 31%"}, {"frequency_cm-1": 210, "symmetry": "A", "area_percent_of_strongest": 4, "kinetic_energy_and_motion": "O 85%"}, {"frequency_cm-1": 216, "symmetry": "A", "area_percent_of_strongest": 2, "kinetic_energy_and_motion": "O 44%, Al 26%, Ca 25%"}, {"frequency_cm-1": 223, "symmetry": "A", "area_percent_of_strongest": 3, "kinetic_energy_and_motion": "O 80%; shifts OH groups"}, {"frequency_cm-1": 228, "symmetry": "A", "area_percent_of_strongest": 4, "kinetic_energy_and_motion": "O 61%, Ca 20%"}, {"frequency_cm-1": 233, "symmetry": "A", "area_percent_of_strongest": 3, "kinetic_energy_and_motion": "O 78%"}, {"frequency_cm-1": 242, "symmetry": "A", "area_percent_of_strongest": 4, "kinetic_energy_and_motion": "O 67%, Ca 24%"}, {"frequency_cm-1": 248, "symmetry": "A", "area_percent_of_strongest": 1, "kinetic_energy_and_motion": "O 76%, Ca 18%; shifts OH groups"}, {"frequency_cm-1": 250, "symmetry": "A", "area_percent_of_strongest": 2, "kinetic_energy_and_motion": "O 62%, Ca 32%"}, {"frequency_cm-1": 258, "symmetry": "A", "area_percent_of_strongest": 4, "kinetic_energy_and_motion": "Ca 49%, O 46%"}, {"frequency_cm-1": 260, "symmetry": "A", "area_percent_of_strongest": 2, "kinetic_energy_and_motion": "O 57%, Ca 37%"}, {"frequency_cm-1": 264, "symmetry": "A", "area_percent_of_strongest": 2, "kinetic_energy_and_motion": "O 76%"}, {"frequency_cm-1": 266, "symmetry": "A", "area_percent_of_strongest": 1, "kinetic_energy_and_motion": "Ca 52%, O 44%"}, {"frequency_cm-1": 268, "symmetry": "A", "area_percent_of_strongest": 2, "kinetic_energy_and_motion": "O 60%, Ca 34%"}, {"frequency_cm-1": 272, "symmetry": "A", "area_percent_of_strongest": 1, "kinetic_energy_and_motion": "O 54%, Ca 38%"}, {"frequency_cm-1": 274, "symmetry": "A", "area_percent_of_strongest": 2, "kinetic_energy_and_motion": "O 71%, Ca 22%"}, {"frequency_cm-1": 278, "symmetry": "A", "area_percent_of_strongest": 1, "kinetic_energy_and_motion": "O 67%, Ca 28%"}, {"frequency_cm-1": 281, "symmetry": "A", "area_percent_of_strongest": 2, "kinetic_energy_and_motion": "O 73%, Ca 19%"}, {"frequency_cm-1": 285, "symmetry": "A", "area_percent_of_strongest": 3, "kinetic_energy_and_motion": "O 71%, Ca 18%"}, {"frequency_cm-1": 302, "symmetry": "A", "area_percent_of_strongest": 2, "kinetic_energy_and_motion": "O 82%; shifts OH groups"}, {"frequency_cm-1": 310, "symmetry": "A", "area_percent_of_strongest": 4, "kinetic_energy_and_motion": "O 79%"}, {"frequency_cm-1": 321, "symmetry": "A", "area_percent_of_strongest": 2, "kinetic_energy_and_motion": "O 72%, Ca 16%; shifts OH groups"}, {"frequency_cm-1": 324, "symmetry": "A", "area_percent_of_strongest": "<1", "kinetic_energy_and_motion": "O 73%, Ca 16%; shifts OH groups"}, {"frequency_cm-1": 336, "symmetry": "A", "area_percent_of_strongest": 3, "kinetic_energy_and_motion": "O 69%; shifts OH groups"}, {"frequency_cm-1": 342, "symmetry": "A", "area_percent_of_strongest": 4, "kinetic_energy_and_motion": "O 87%; shifts OH groups"}, {"frequency_cm-1": 345, "symmetry": "A", "area_percent_of_strongest": 6, "kinetic_energy_and_motion": "O 56%, H 38%"}, {"frequency_cm-1": 353, "symmetry": "A", "area_percent_of_strongest": 1, "kinetic_energy_and_motion": "O 70%, Ca 21%; shifts OH groups"}, {"frequency_cm-1": 360, "symmetry": "A", "area_percent_of_strongest": "<1", "kinetic_energy_and_motion": "O 87%; shifts OH groups"}, {"frequency_cm-1": 367, "symmetry": "A", "area_percent_of_strongest": 3, "kinetic_energy_and_motion": "O 78%, H 16%"}, {"frequency_cm-1": 371, "symmetry": "A", "area_percent_of_strongest": 3, "kinetic_energy_and_motion": "O 76%, H 23%; shifts OH groups"}, {"frequency_cm-1": 384, "symmetry": "A", "area_percent_of_strongest": 3, "kinetic_energy_and_motion": "O 89%; shifts OH groups"}, {"frequency_cm-1": 388, "symmetry": "A", "area_percent_of_strongest": 1, "kinetic_energy_and_motion": "O 87%; shifts OH groups"}, {"frequency_cm-1": 402, "symmetry": "A", "area_percent_of_strongest": 10, "kinetic_energy_and_motion": "O 86%; shifts OH groups"}, {"frequency_cm-1": 406, "symmetry": "A", "area_percent_of_strongest": 1, "kinetic_energy_and_motion": "O 70%, H 18%; shifts OH groups"}, {"frequency_cm-1": 412, "symmetry": "A", "area_percent_of_strongest": 2, "kinetic_energy_and_motion": "O 82%; shifts OH groups"}, {"frequency_cm-1": 413, "symmetry": "A", "area_percent_of_strongest": 1, "kinetic_energy_and_motion": "O 77%; shifts OH groups"}, {"frequency_cm-1": 421, "symmetry": "A", "area_percent_of_strongest": 1, "kinetic_energy_and_motion": "O 67%; shifts OH groups"}, {"frequency_cm-1": 424, "symmetry": "A", "area_percent_of_strongest": 2, "kinetic_energy_and_motion": "O 75%; shifts OH groups"}, {"frequency_cm-1": 425, "symmetry": "A", "area_percent_of_strongest": 3, "kinetic_energy_and_motion": "O 82%; shifts OH groups"}, {"frequency_cm-1": 429, "symmetry": "A", "area_percent_of_strongest": "<1", "kinetic_energy_and_motion": "O 67%, Al 17%; shifts OH groups"}, {"frequency_cm-1": 432, "symmetry": "A", "area_percent_of_strongest": "<1", "kinetic_energy_and_motion": "O 68%, Al 20%; shifts OH groups"}, {"frequency_cm-1": 436, "symmetry": "A", "area_percent_of_strongest": "<1", "kinetic_energy_and_motion": "O 87%; shifts OH groups"}, {"frequency_cm-1": 444, "symmetry": "A", "area_percent_of_strongest": 1, "kinetic_energy_and_motion": "O 79%; shifts OH groups"}, {"frequency_cm-1": 456, "symmetry": "A", "area_percent_of_strongest": "<1", "kinetic_energy_and_motion": "O 77%; shifts OH groups"}, {"frequency_cm-1": 479, "symmetry": "A", "area_percent_of_strongest": "<1", "kinetic_energy_and_motion": "H 69%, O 22%"}, {"frequency_cm-1": 491, "symmetry": "A", "area_percent_of_strongest": "<1", "kinetic_energy_and_motion": "H 54%, O 29%, Al 16%"}, {"frequency_cm-1": 510, "symmetry": "A", "area_percent_of_strongest": 1, "kinetic_energy_and_motion": "H 55%, O 24%, Al 20%"}, {"frequency_cm-1": 513, "symmetry": "A", "area_percent_of_strongest": 1, "kinetic_energy_and_motion": "H 61%, O 19%, Al 19%"}, {"frequency_cm-1": 522, "symmetry": "A", "area_percent_of_strongest": 2, "kinetic_energy_and_motion": "H 49%, O 30%, Al 19%; stretches Al–O"}, {"frequency_cm-1": 526, "symmetry": "A", "area_percent_of_strongest": 3, "kinetic_energy_and_motion": "O 43%, H 38%, Al 19%; stretches Al–O"}, {"frequency_cm-1": 532, "symmetry": "A", "area_percent_of_strongest": 11, "kinetic_energy_and_motion": "H 49%, O 47%"}, {"frequency_cm-1": 537, "symmetry": "A", "area_percent_of_strongest": 10, "kinetic_energy_and_motion": "O 54%, Al 28%, H 18%; shifts OH groups"}, {"frequency_cm-1": 542, "symmetry": "A", "area_percent_of_strongest": 16, "kinetic_energy_and_motion": "O 65%, H 19%, Al 15%; shifts OH groups"}, {"frequency_cm-1": 547, "symmetry": "A", "area_percent_of_strongest": 9, "kinetic_energy_and_motion": "H 57%, O 37%"}, {"frequency_cm-1": 550, "symmetry": "A", "area_percent_of_strongest": 3, "kinetic_energy_and_motion": "H 52%, O 36%"}, {"frequency_cm-1": 555, "symmetry": "A", "area_percent_of_strongest": 2, "kinetic_energy_and_motion": "H 60%, O 21%, Al 19%"}, {"frequency_cm-1": 565, "symmetry": "A", "area_percent_of_strongest": "<1", "kinetic_energy_and_motion": "O 40%, Al 36%, H 23%; stretches Al–O"}, {"frequency_cm-1": 573, "symmetry": "A", "area_percent_of_strongest": "<1", "kinetic_energy_and_motion": "H 54%, O 28%, Al 17%; stretches Al–O"}, {"frequency_cm-1": 589, "symmetry": "A", "area_percent_of_strongest": "<1", "kinetic_energy_and_motion": "H 38%, O 33%, Al 27%; stretches Al–O"}, {"frequency_cm-1": 602, "symmetry": "A", "area_percent_of_strongest": "<1", "kinetic_energy_and_motion": "H 86%; turns OH groups"}, {"frequency_cm-1": 611, "symmetry": "A", "area_percent_of_strongest": 2, "kinetic_energy_and_motion": "H 68%, O 17%"}, {"frequency_cm-1": 624, "symmetry": "A", "area_percent_of_strongest": 5, "kinetic_energy_and_motion": "H 87%; turns H₂O groups"}, {"frequency_cm-1": 642, "symmetry": "A", "area_percent_of_strongest": 4, "kinetic_energy_and_motion": "H 90%"}, {"frequency_cm-1": 656, "symmetry": "A", "area_percent_of_strongest": "<1", "kinetic_energy_and_motion": "H 89%"}, {"frequency_cm-1": 668, "symmetry": "A", "area_percent_of_strongest": 1, "kinetic_energy_and_motion": "H 78%, O 16%"}, {"frequency_cm-1": 690, "symmetry": "A", "area_percent_of_strongest": 2, "kinetic_energy_and_motion": "O 56%, H 38%; bends CO₃ groups"}, {"frequency_cm-1": 692, "symmetry": "A", "area_percent_of_strongest": 1, "kinetic_energy_and_motion": "H 74%, O 24%; turns OH groups"}, {"frequency_cm-1": 701, "symmetry": "A", "area_percent_of_strongest": 1, "kinetic_energy_and_motion": "H 67%, O 29%; turns OH groups"}, {"frequency_cm-1": 713, "symmetry": "A", "area_percent_of_strongest": "<1", "kinetic_energy_and_motion": "H 80%, O 18%; turns OH groups"}, {"frequency_cm-1": 717, "symmetry": "A", "area_percent_of_strongest": 1, "kinetic_energy_and_motion": "H 76%, O 21%; turns OH groups"}, {"frequency_cm-1": 730, "symmetry": "A", "area_percent_of_strongest": "<1", "kinetic_energy_and_motion": "H 81%, O 17%; turns OH groups"}, {"frequency_cm-1": 748, "symmetry": "A", "area_percent_of_strongest": 2, "kinetic_energy_and_motion": "H 82%, O 15%; turns OH groups"}, {"frequency_cm-1": 750, "symmetry": "A", "area_percent_of_strongest": 2, "kinetic_energy_and_motion": "H 84%; turns OH groups"}, {"frequency_cm-1": 762, "symmetry": "A", "area_percent_of_strongest": 5, "kinetic_energy_and_motion": "H 88%; turns OH groups"}, {"frequency_cm-1": 793, "symmetry": "A", "area_percent_of_strongest": 3, "kinetic_energy_and_motion": "H 90%; turns OH groups"}, {"frequency_cm-1": 799, "symmetry": "A", "area_percent_of_strongest": 2, "kinetic_energy_and_motion": "H 88%; turns OH groups"}, {"frequency_cm-1": 815, "symmetry": "A", "area_percent_of_strongest": 4, "kinetic_energy_and_motion": "H 90%; turns OH groups"}, {"frequency_cm-1": 825, "symmetry": "A", "area_percent_of_strongest": 1, "kinetic_energy_and_motion": "H 78%"}, {"frequency_cm-1": 837, "symmetry": "A", "area_percent_of_strongest": "<1", "kinetic_energy_and_motion": "H 90%; turns OH groups"}, {"frequency_cm-1": 860, "symmetry": "A", "area_percent_of_strongest": "<1", "kinetic_energy_and_motion": "H 93%; turns OH groups"}, {"frequency_cm-1": 868, "symmetry": "A", "area_percent_of_strongest": 3, "kinetic_energy_and_motion": "H 91%"}, {"frequency_cm-1": 876, "symmetry": "A", "area_percent_of_strongest": 2, "kinetic_energy_and_motion": "H 54%, C 34%"}, {"frequency_cm-1": 903, "symmetry": "A", "area_percent_of_strongest": "<1", "kinetic_energy_and_motion": "H 91%; turns OH groups"}, {"frequency_cm-1": 916, "symmetry": "A", "area_percent_of_strongest": 1, "kinetic_energy_and_motion": "H 81%"}, {"frequency_cm-1": 918, "symmetry": "A", "area_percent_of_strongest": 1, "kinetic_energy_and_motion": "H 92%; turns OH groups"}, {"frequency_cm-1": 932, "symmetry": "A", "area_percent_of_strongest": 2, "kinetic_energy_and_motion": "H 89%; turns OH groups"}, {"frequency_cm-1": 948, "symmetry": "A", "area_percent_of_strongest": 3, "kinetic_energy_and_motion": "H 93%; turns OH groups"}, {"frequency_cm-1": 963, "symmetry": "A", "area_percent_of_strongest": 4, "kinetic_energy_and_motion": "H 89%; turns OH groups"}, {"frequency_cm-1": 993, "symmetry": "A", "area_percent_of_strongest": 2, "kinetic_energy_and_motion": "H 92%"}, {"frequency_cm-1": 1004, "symmetry": "A", "area_percent_of_strongest": 2, "kinetic_energy_and_motion": "H 94%; turns H₂O groups"}, {"frequency_cm-1": 1010, "symmetry": "A", "area_percent_of_strongest": 1, "kinetic_energy_and_motion": "H 95%; turns H₂O groups"}, {"frequency_cm-1": 1015, "symmetry": "A", "area_percent_of_strongest": 2, "kinetic_energy_and_motion": "H 94%; turns OH groups"}, {"frequency_cm-1": 1020, "symmetry": "A", "area_percent_of_strongest": 1, "kinetic_energy_and_motion": "H 94%; turns OH groups"}, {"frequency_cm-1": 1086, "symmetry": "A", "area_percent_of_strongest": 27, "kinetic_energy_and_motion": "O 96%; stretches C–O symmetrically"}, {"frequency_cm-1": 1384, "symmetry": "A", "area_percent_of_strongest": 2, "kinetic_energy_and_motion": "C 71%, O 26%; stretches C–O antisymmetrically"}, {"frequency_cm-1": 1450, "symmetry": "A", "area_percent_of_strongest": 2, "kinetic_energy_and_motion": "C 70%, O 26%; stretches C–O antisymmetrically"}, {"frequency_cm-1": 1634, "symmetry": "A", "area_percent_of_strongest": 1, "kinetic_energy_and_motion": "H 93%; bends H₂O groups"}, {"frequency_cm-1": 1666, "symmetry": "A", "area_percent_of_strongest": "<1", "kinetic_energy_and_motion": "H 93%; bends H₂O groups"}, {"frequency_cm-1": 1675, "symmetry": "A", "area_percent_of_strongest": 2, "kinetic_energy_and_motion": "H 93%; bends H₂O groups"}, {"frequency_cm-1": 1694, "symmetry": "A", "area_percent_of_strongest": 2, "kinetic_energy_and_motion": "H 93%; bends H₂O groups"}, {"frequency_cm-1": 1719, "symmetry": "A", "area_percent_of_strongest": 1, "kinetic_energy_and_motion": "H 94%; bends H₂O groups"}, {"frequency_cm-1": 2936, "symmetry": "A", "area_percent_of_strongest": 46, "kinetic_energy_and_motion": "H 93%; stretches O–H"}, {"frequency_cm-1": 2966, "symmetry": "A", "area_percent_of_strongest": 51, "kinetic_energy_and_motion": "H 93%; stretches O–H"}, {"frequency_cm-1": 3109, "symmetry": "A", "area_percent_of_strongest": 36, "kinetic_energy_and_motion": "H 93%; stretches O–H"}, {"frequency_cm-1": 3171, "symmetry": "A", "area_percent_of_strongest": 100, "kinetic_energy_and_motion": "H 93%; stretches O–H"}, {"frequency_cm-1": 3268, "symmetry": "A", "area_percent_of_strongest": 26, "kinetic_energy_and_motion": "H 95%; stretches O–H"}, {"frequency_cm-1": 3375, "symmetry": "A", "area_percent_of_strongest": 53, "kinetic_energy_and_motion": "H 94%; stretches O–H"}, {"frequency_cm-1": 3543, "symmetry": "A", "area_percent_of_strongest": 55, "kinetic_energy_and_motion": "H 94%; stretches O–H"}, {"frequency_cm-1": 3605, "symmetry": "A", "area_percent_of_strongest": 40, "kinetic_energy_and_motion": "H 94%; stretches O–H"}, {"frequency_cm-1": 3617, "symmetry": "A", "area_percent_of_strongest": 23, "kinetic_energy_and_motion": "H 94%; stretches O–H"}, {"frequency_cm-1": 3650, "symmetry": "A", "area_percent_of_strongest": 11, "kinetic_energy_and_motion": "H 94%; stretches O–H"}, {"frequency_cm-1": 3661, "symmetry": "A", "area_percent_of_strongest": 7, "kinetic_energy_and_motion": "H 94%; stretches O–H"}, {"frequency_cm-1": 3674, "symmetry": "A", "area_percent_of_strongest": 59, "kinetic_energy_and_motion": "H 94%; stretches O–H"}, {"frequency_cm-1": 3694, "symmetry": "A", "area_percent_of_strongest": 23, "kinetic_energy_and_motion": "H 94%; stretches O–H"}, {"frequency_cm-1": 3696, "symmetry": "A", "area_percent_of_strongest": 75, "kinetic_energy_and_motion": "H 94%; stretches O–H"}, {"frequency_cm-1": 3705, "symmetry": "A", "area_percent_of_strongest": 22, "kinetic_energy_and_motion": "H 94%; stretches O–H"}, {"frequency_cm-1": 3734, "symmetry": "A", "area_percent_of_strongest": 4, "kinetic_energy_and_motion": "H 94%; stretches O–H"}, {"frequency_cm-1": 3740, "symmetry": "A", "area_percent_of_strongest": 78, "kinetic_energy_and_motion": "H 94%; stretches O–H"}, {"frequency_cm-1": 3753, "symmetry": "A", "area_percent_of_strongest": 67, "kinetic_energy_and_motion": "H 94%; stretches O–H"}, {"frequency_cm-1": 3788, "symmetry": "A", "area_percent_of_strongest": 44, "kinetic_energy_and_motion": "H 94%; stretches O–H"}, {"frequency_cm-1": 3813, "symmetry": "A", "area_percent_of_strongest": 41, "kinetic_energy_and_motion": "H 94%; stretches O–H"}, {"frequency_cm-1": 3827, "symmetry": "A", "area_percent_of_strongest": 49, "kinetic_energy_and_motion": "H 94%; stretches O–H"}, {"frequency_cm-1": 3835, "symmetry": "A", "area_percent_of_strongest": 39, "kinetic_energy_and_motion": "H 94%; stretches O–H"}], "optical_modes_by_where_symmetry_allows_them": {"Raman and infrared": "144A"}, "mean_electronic_permittivity": 2.5}, "ground_state": {"method": "r²SCAN+rVV10", "program": "dft", "energy_above_hull_meV_per_atom": 0, "magnetic_order": "none"}, "notes_on_the_results": {"notes": ["The line at 3740 cm⁻¹ is 78% as strong as the strongest, so the calculation's error could make them change places.", "In the vibration at 3171 cm⁻¹, with the largest move of an atom taken as 0.1 Å, the first-order changes of length include −0.03 to +0.11 Å for O–H (0.96 to 1.00 Å long, and changing most at 0.99).", "For the three strongest lines, the sites with at least 15% of the kinetic energy are: H8 (57%) and H7 (17%) in the A line at 3171 cm⁻¹; H15 (57%) in the A line at 3740 cm⁻¹; H1 (48%) and H3 (29%) in the A line at 3696 cm⁻¹. An element's sites are numbered in the structure's order."]}, "run_times": {"this_property": ["r²SCAN+rVV10 finite-difference Γ-point phonons with their ground state (49 atoms, 24 k-points): 32 min on 16 vCPUs (Intel Xeon).", "r²SCAN DFPT permittivity and Born charges with their ground state (49 atoms, 24 k-points, further k-points of its own for the field's response): 35 s on 16 vCPUs (Intel Xeon).", "r²SCAN DFPT Raman tensors and χ⁽²⁾ with their ground state (49 atoms, 12 k-points, 36-point k-mesh for the density and further k-points of its own for the field's response): 4.1 min on 16 vCPUs (Intel Xeon).", "Together these used 9.7 vCPU-hours."]}}